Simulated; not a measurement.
{"material": "amorphous SiO₂/largely crystalline HfO₂ with an oxide layer of 75% In and 25% Ho", "family": "dipole layers between amorphous silica and largely crystalline hafnia", "design": {"dopant": "Ho", "codopant": "In", "share": 75}, "added_cations_1e14_per_cm2": {"Ho": 1.81, "In": 5.44}, "method": "Learned potentials made this structure. NEP89 quenched the two films, and PET-MAD relaxed them, and then, with every mass set to 25 u, melted the middle of the stack at 5000 K, held it at 3200 K for 4.5 ps, cooled it to 1400 K in 9 ps and then to 100 K, and relaxed it. r²SCAN in our DFT code at 500 eV (PAW, Γ point, dipole correction) then relaxed it for up to 12 steps, towards 0.12 eV/Å. Atoms tagged 0 stayed where the potentials put them, and those tagged 2 moved as one body. The undoped stacks' and crystalline oxides' values were calculated beforehand in our DFT code, with the same PAW files. A threshold shift is the vacuum step of a blank, which is the same stack with a layer of HfO₂, less this stack's. The learned potential is poor for open 4f shells, so it melted Y in place of Ho, and only the DFT relaxation tells the two apart. There Ho is trivalent, with its 4f electrons held in the core, so their levels are left out of the gap.", "check_against_measurements": "This method missed its check: for six elements, differences between mean shifts were 0.32 V off, where 0.25 was allowed and predicting no change gives 0.44. That supports a large change's direction, and not its size. The other quantities are unchecked. No measured shift was compared for Ho. No measured shift was compared for In.", "limits": "There is no silicon channel, gate metal or fixed charge, and the layer was put at the interface by hand. The potentials have no explicit long-range electrostatics. PET-MAD's energies favour large dipoles more than r²SCAN's do, so it probably exaggerates differences between layers. The slab's free faces can set its gap. The melt's height is fixed by an assumed volume for each oxide, which the added thickness mostly repeats.", "note": "This is one small glass. Its step scatters from glass to glass by 0.6 to 1.2 V, depending on the layer, so only the mean of many is a prediction. A state's shares are as our DFT code divides it among the atoms, and another division would give other shares.", "caution": "Some of these results are doubtful; see the notes after them.", "zero_of_the_shifts": "The blank only adds HfO₂ to HfO₂, which should shift nothing, yet its vacuum step lies 0.26 ± 0.05 V from that of the stack with no layer, for an unknown cause. So the zero of these shifts is unsure by about that much, and those from the blank were mostly more negative than the measured ones. This layer's mean shift is negative from the blank and positive from the stack with no layer, so the calculation doesn't show which way it moves a threshold.", "threshold_shift_of_all_cells_V": {"mean": -0.193, "standard_error": 0.067, "cells": 126, "mean_from_the_stack_with_no_layer": 0.059}, "r2SCAN": {"vacuum_step_hafnia_less_silica_eV": -1.824, "slab_gap_eV": 3.221, "highest_filled_state_shares": {"O": 0.95, "Si": 0.04, "Hf": 0.0, "In": 0.01, "Ho": 0.0}, "lowest_empty_state_shares": {"O": 0.56, "Si": 0.05, "Hf": 0.05, "In": 0.33, "Ho": 0.01}, "threshold_shift_V": 0.41, "largest_force_left_eV_per_angstrom": 0.831, "dopants": {"Ho": {"effective_coordination_number": 4.83, "oxygen_bond_angstrom": 2.241, "share_of_its_oxygens_on_Si": 0.6, "share_of_its_oxygens_on_Hf": 0.3}, "In": {"effective_coordination_number": 4.68, "oxygen_bond_angstrom": 2.116, "share_of_its_oxygens_on_Si": 0.69, "share_of_its_oxygens_on_Hf": 0.38}}, "Si_O_Si_bridges": 37, "oxygens_on_one_Si": 22, "O_O_bonds": 0}, "structure_from_the_learned_potentials": {"cell_angstrom": [10.5, 10.5, 29.0], "elements": "O O O O O Si Si O Si Si Si O Si Si O O O Si O Si Si O O Si Si Si O O O O O Si O O O O O O O O Si O O O Si O O O O O O O O Si O O O Si Si O Si Si Si O Si O Si O O O O O Hf O O O Hf O Hf O O O O O O O Hf O O O Hf Hf O O O O Hf O O O O O O Hf Hf O Hf O Hf O O Hf O O Hf Hf O O Hf O Hf O Hf O Hf O Hf O O Hf O Hf O O Hf O O O O O O O Hf Hf O O O In O O In O In Ho O O O O In Ho In In O O", "tags": "10101100000011110010110100110001001100111010000101011100101101001011011021122222121211221221222121211111111222211122211221121112221212122121121111111111111111111111", "positions_angstrom": [[0.608, 2.627, 13.337], [6.463, 9.793, 5.24], [8.343, 5.436, 12.345], [7.145, 3.904, 5.621], [7.281, 3.289, 11.284], [9.368, 0.786, 9.041], [5.062, 9.721, 6.078], [4.737, 3.018, 6.164], [2.286, 0.317, 6.157], [1.471, 7.931, 7.426], [6.609, 5.971, 8.513], [3.157, 4.156, 7.894], [9.799, 1.955, 14.081], [7.862, 4.766, 10.953], [1.364, 8.127, 9.024], [4.809, 2.474, 11.36], [5.326, 6.929, 8.138], [5.747, 4.28, 6.355], [4.666, 6.437, 15.361], [3.699, 2.698, 7.353], [2.525, 6.716, 11.217], [5.923, 4.192, 13.297], [3.79, 0.089, 5.521], [6.076, 2.874, 12.317], [8.681, 3.822, 6.188], [6.807, 9.943, 8.507], [10.044, 10.161, 9.919], [5.668, 7.917, 12.128], [4.597, 8.189, 5.968], [6.177, 4.528, 7.906], [0.676, 4.201, 8.532], [3.814, 1.976, 10.133], [8.748, 3.639, 7.808], [8.982, 10.395, 5.301], [9.014, 0.809, 13.233], [6.793, 5.67, 10.109], [1.889, 9.407, 6.869], [8.011, 6.479, 7.792], [9.799, 2.216, 9.72], [7.718, 0.702, 9.014], [2.188, 4.364, 9.143], [4.516, 2.015, 8.572], [4.75, 9.048, 15.675], [9.978, 0.842, 7.517], [9.97, 1.032, 5.901], [5.452, 10.163, 7.617], [8.366, 7.775, 5.478], [2.572, 3.138, 10.207], [2.732, 6.909, 7.174], [0.12, 1.061, 15.227], [0.962, 0.732, 5.293], [3.191, 0.554, 10.61], [6.457, 1.621, 13.298], [0.146, 5.072, 15.74], [9.45, 2.54, 5.541], [2.49, 1.681, 7.031], [3.414, 5.897, 12.369], [7.912, 9.303, 5.819], [6.842, 8.638, 11.243], [6.307, 9.06, 9.76], [9.066, 6.73, 6.532], [5.086, 7.666, 16.429], [4.341, 6.862, 6.829], [4.889, 5.607, 5.924], [7.452, 0.304, 13.353], [9.337, 5.275, 5.851], [9.755, 3.658, 9.037], [7.086, 10.056, 11.996], [0.046, 7.358, 6.863], [2.557, 5.736, 9.906], [9.254, 4.719, 10.143], [7.828, 9.237, 7.452], [9.52, 9.365, 22.22], [0.961, 4.51, 19.069], [0.108, 5.185, 14.148], [0.133, 0.615, 21.941], [6.852, 7.614, 23.311], [5.7, 2.365, 23.75], [4.261, 2.363, 22.231], [2.892, 9.356, 23.693], [3.806, 9.303, 20.052], [0.448, 5.865, 23.756], [9.801, 9.064, 16.306], [5.701, 5.868, 23.75], [9.479, 8.061, 13.94], [9.404, 2.422, 20.154], [6.853, 4.116, 23.316], [2.891, 5.86, 23.704], [4.029, 2.38, 20.122], [0.134, 4.113, 21.944], [9.518, 2.365, 22.223], [2.957, 7.588, 19.488], [2.855, 0.613, 21.745], [5.381, 4.113, 21.935], [2.892, 2.355, 23.709], [3.561, 4.223, 17.701], [9.519, 5.865, 22.219], [6.879, 9.475, 19.478], [0.449, 2.362, 23.76], [2.741, 4.232, 14.76], [6.602, 7.717, 16.926], [1.834, 9.901, 18.001], [6.675, 5.877, 19.511], [3.171, 0.676, 19.386], [3.155, 5.442, 16.308], [0.469, 3.555, 16.395], [10.371, 9.305, 18.23], [5.382, 7.611, 21.925], [4.264, 5.861, 22.23], [2.858, 7.601, 21.745], [8.14, 2.369, 23.688], [7.637, 7.63, 19.659], [2.219, 8.937, 14.882], [3.656, 5.82, 20.045], [1.601, 7.61, 23.33], [1.599, 4.11, 23.336], [8.108, 4.115, 21.731], [8.979, 4.153, 18.215], [8.103, 8.168, 15.515], [8.108, 0.619, 21.731], [6.849, 0.616, 23.314], [8.993, 7.652, 18.19], [10.376, 2.649, 18.421], [8.14, 9.366, 23.681], [2.849, 3.948, 19.552], [1.723, 2.079, 18.977], [7.962, 0.643, 19.649], [2.856, 4.103, 21.752], [0.45, 9.363, 23.758], [4.265, 9.361, 22.222], [9.498, 0.758, 18.174], [1.601, 0.611, 23.332], [3.174, 0.927, 14.9], [0.136, 7.616, 21.936], [7.665, 4.144, 19.715], [5.701, 9.365, 23.744], [8.14, 5.869, 23.683], [9.448, 9.44, 20.079], [8.11, 7.613, 21.729], [1.04, 7.502, 18.951], [4.141, 0.651, 17.74], [5.379, 0.615, 21.929], [10.166, 5.953, 18.379], [3.204, 10.059, 16.348], [6.905, 2.325, 19.424], [3.864, 7.352, 17.55], [8.228, 7.888, 10.98], [5.374, 6.239, 13.248], [7.367, 9.819, 14.65], [9.262, 5.751, 16.254], [9.618, 7.127, 12.153], [1.233, 9.943, 12.504], [0.304, 9.575, 14.396], [3.227, 9.711, 12.984], [9.215, 5.913, 20.134], [0.995, 6.392, 11.793], [1.239, 6.008, 16.563], [8.719, 2.981, 14.667], [8.079, 4.839, 14.361], [1.66, 4.475, 12.803], [1.483, 9.727, 10.316], [1.824, 2.382, 15.205], [7.16, 6.638, 14.464], [2.913, 8.259, 11.274]]}, "structure_after_r2SCAN": {"cell_angstrom": [10.5, 10.5, 29.0], "elements": "O O O O O Si Si O Si Si Si O Si Si O O O Si O Si Si O O Si Si Si O O O O O Si O O O O O O O O Si O O O Si O O O O O O O O Si O O O Si Si O Si Si Si O Si O Si O O O O O Hf O O O Hf O Hf O O O O O O O Hf O O O Hf Hf O O O O Hf O O O O O O Hf Hf O Hf O Hf O O Hf O O Hf Hf O O Hf O Hf O Hf O Hf O Hf O O Hf O Hf O O Hf O O O O O O O Hf Hf O O O In O O In O In Ho O O O O In Ho In In O O", "tags": "10101100000011110010110100110001001100111010000101011100101101001011011021122222121211221221222121211111111222211122211221121112221212122121121111111111111111111111", "positions_angstrom": [[0.497, 2.819, 13.301], [6.463, 9.793, 5.24], [8.278, 5.302, 12.356], [7.145, 3.904, 5.621], [7.179, 3.258, 11.198], [9.299, 0.798, 9.007], [5.062, 9.721, 6.078], [4.737, 3.018, 6.164], [2.286, 0.317, 6.157], [1.471, 7.931, 7.426], [6.609, 5.971, 8.513], [3.157, 4.156, 7.894], [9.816, 2.185, 14.221], [7.806, 4.725, 10.931], [1.347, 8.122, 9.015], [4.731, 2.419, 11.368], [5.326, 6.929, 8.138], [5.747, 4.28, 6.355], [4.414, 6.866, 15.044], [3.699, 2.698, 7.353], [2.429, 6.803, 11.042], [5.778, 4.263, 13.181], [3.79, 0.089, 5.521], [6.0, 2.902, 12.264], [8.681, 3.822, 6.188], [6.807, 9.943, 8.507], [9.882, 10.097, 9.847], [5.53, 8.307, 12.154], [4.597, 8.189, 5.968], [6.177, 4.528, 7.906], [0.676, 4.201, 8.532], [3.77, 2.002, 10.1], [8.748, 3.639, 7.808], [8.982, 10.395, 5.301], [9.025, 0.933, 13.461], [6.751, 5.658, 10.107], [1.889, 9.407, 6.869], [8.011, 6.479, 7.792], [9.8, 2.197, 9.708], [7.659, 0.773, 8.932], [2.184, 4.41, 9.112], [4.516, 2.015, 8.572], [4.579, 9.494, 15.452], [9.978, 0.842, 7.517], [9.97, 1.032, 5.901], [5.452, 10.163, 7.617], [8.366, 7.775, 5.478], [2.56, 3.211, 10.222], [2.732, 6.909, 7.174], [0.223, 1.405, 15.383], [0.962, 0.732, 5.293], [3.118, 0.586, 10.519], [6.448, 1.714, 13.283], [0.027, 5.431, 15.328], [9.45, 2.54, 5.541], [2.49, 1.681, 7.031], [3.332, 5.98, 12.205], [7.912, 9.303, 5.819], [6.849, 8.772, 11.293], [6.333, 9.132, 9.792], [9.066, 6.73, 6.532], [4.799, 8.061, 16.14], [4.341, 6.862, 6.829], [4.889, 5.607, 5.924], [7.446, 0.411, 13.366], [9.337, 5.275, 5.851], [9.751, 3.649, 9.037], [7.316, 10.19, 11.948], [0.046, 7.358, 6.863], [2.619, 5.805, 9.761], [9.211, 4.688, 10.141], [7.828, 9.237, 7.452], [8.932, 9.838, 21.65], [0.426, 4.894, 18.597], [0.163, 5.498, 13.759], [-0.455, 1.088, 21.371], [6.264, 8.087, 22.741], [5.112, 2.838, 23.18], [3.673, 2.836, 21.661], [2.304, 9.829, 23.123], [3.373, 9.83, 19.513], [-0.14, 6.338, 23.186], [9.692, 9.408, 15.872], [5.113, 6.341, 23.18], [9.336, 8.189, 13.743], [8.817, 2.893, 19.57], [6.265, 4.588, 22.746], [2.303, 6.332, 23.134], [3.504, 2.852, 19.571], [-0.454, 4.586, 21.374], [8.93, 2.838, 21.653], [2.412, 8.137, 18.975], [2.267, 1.086, 21.175], [4.793, 4.586, 21.365], [2.304, 2.828, 23.139], [3.211, 4.596, 17.285], [8.931, 6.338, 21.649], [6.339, 9.887, 18.887], [-0.139, 2.835, 23.19], [2.681, 4.451, 14.483], [6.259, 7.935, 16.751], [1.509, 10.097, 17.723], [6.138, 6.241, 19.006], [2.623, 1.183, 18.877], [2.899, 5.828, 15.89], [0.324, 3.975, 16.045], [9.969, 9.723, 17.764], [4.794, 8.084, 21.355], [3.676, 6.334, 21.66], [2.27, 8.074, 21.175], [7.552, 2.842, 23.118], [7.089, 8.016, 18.976], [2.018, 9.075, 14.546], [3.071, 6.314, 19.493], [1.013, 8.083, 22.76], [1.011, 4.583, 22.766], [7.52, 4.588, 21.161], [8.464, 4.56, 17.621], [8.014, 8.222, 15.335], [7.52, 1.092, 21.161], [6.261, 1.088, 22.744], [8.563, 8.076, 17.527], [9.837, 3.012, 17.805], [7.552, 9.838, 23.111], [2.31, 4.435, 19.062], [1.087, 2.452, 18.628], [7.413, 1.043, 19.067], [2.268, 4.576, 21.182], [-0.138, 9.836, 23.188], [3.677, 9.834, 21.652], [8.966, 1.137, 17.648], [1.013, 1.084, 22.762], [2.98, 1.038, 14.368], [-0.452, 8.088, 21.366], [7.144, 4.51, 19.127], [5.113, 9.838, 23.174], [7.552, 6.342, 23.113], [8.879, 9.84, 19.524], [7.523, 8.086, 21.159], [0.492, 7.89, 18.522], [3.183, 1.543, 16.979], [4.791, 1.088, 21.359], [9.739, 6.335, 17.902], [2.831, 10.244, 15.919], [6.349, 2.719, 18.796], [3.466, 7.853, 17.138], [8.047, 7.76, 11.11], [5.226, 6.473, 13.022], [7.208, 9.895, 14.586], [9.099, 6.095, 15.774], [9.574, 6.983, 12.172], [1.154, 10.22, 12.259], [0.118, 9.808, 13.99], [3.202, 9.991, 12.698], [8.657, 6.394, 19.544], [0.906, 6.361, 11.48], [1.03, 6.442, 16.158], [8.637, 3.147, 14.758], [7.657, 4.825, 14.303], [1.627, 4.458, 12.528], [1.343, 9.763, 10.221], [1.994, 2.622, 15.225], [6.935, 6.722, 14.292], [2.786, 8.342, 11.218]]}, "notes_on_the_results": {"known_limit": "Where our DFT code holds a lanthanide's 4f shell in the core, it uses pslibrary's PAW files with an added f projector. That projector was set by agreement with VASP, so a repeat in VASP isn't wholly independent. "}, "run_times": ["melt and quench of 2 cells with the learned potential PET-MAD, 64 runs (164 atoms): 1,989 to 6,169 s each on 4 vCPUs (AMD EPYC, Intel Xeon).", "r²SCAN relaxation in our DFT code, 128 runs (164 atoms): 141 to 1,187 s each on 16 vCPUs (AMD EPYC, Intel Xeon).", "HSE06 single point in our DFT code, 4 runs (164 atoms): 423 to 1,317 s each on 16 vCPUs (AMD EPYC, Intel Xeon)."]}